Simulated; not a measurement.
{"formula": "Ag2BeSnS4", "space_group": "I-4", "property": "point defect", "of": {"defect": "Li on Be's site"}, "method": {"name": "HSE06 supercell at one k-point, with the atoms held where r²SCAN left them after a search in PBEsol, and corrected for its size", "program": "VASP 6.6.1, with our DFT code for the band gap and the permittivities, and pydefect 0.10.1 for the correction"}, "notes": ["Charges from +1 to −1 were calculated, in a supercell of 48 atoms whose images lie 10.4 Å apart. There, at one mean-value k-point, away from Γ, VASP relaxed ten defect structures with PBEsol, and then, with r²SCAN, the best at each charge that the defect held. A relaxation stops, often at its first step in the second functional, once it is predicted to gain under 4 meV more in the first or 8 meV in the second, and that gain is counted. One that runs out of steps may have up to 50 meV left. The size correction (after Kumagai and Oba) uses a static permittivity of 9.5 to 9.7 by axis.", "VASP then ran HSE06 on three of the defect's structures and on the perfect cell, with the atoms held. Those are the states that were stable in r²SCAN or might become so, and the hybrid hasn't tested any other charge. The valence-band top is the perfect cell's highest level, moved by r²SCAN's step from its k-point to the true top, and the gap of 2.1 eV is HSE06's by our DFT code. These values leave out spin–orbit coupling, which hardly changes the ground state's gap.", "This Li has no valence electron left to give once the defect's charge is −1, so at +1 the further holes are on the host's atoms. Only the nearest neighbours are listed, so longer bonds may be left out.", "The remaining notes are on the crystal's structure and ground state.", "r²SCAN puts Cu's and Ag's filled d levels too high, so such a compound's gap is typically 0.6 to 1.1 eV too narrow, and can close."], "caution": "Some of these results are doubtful; see the notes after them.", "structure": {"cell": {"a": 5.734, "c": 10.32}, "sites": [["Ag", "2a", 0, 0, 0], ["Ag", "2c", 0, 0.5, 0.25], ["Be", "2b", 0, 0, 0.5], ["Sn", "2d", 0, 0.5, 0.75], ["S", "8g", 0.2079, 0.2273, 0.6133]], "relaxed_in": "r²SCAN", "starting_structure": "a calculated one from the Alexandria database"}, "values": {"host_band_gap_eV": 2.08, "stable_charges": [1, 0, -1], "transition_levels": [{"charges": "+1/0", "above_valence_band_eV": null, "below_conduction_band_eV": null}, {"charges": "0/-1", "above_valence_band_eV": null, "below_conduction_band_eV": null}]}, "ground_state": {"method": "r²SCAN", "program": "our DFT code", "energy_above_hull_meV_per_atom": 2, "magnetic_order": "none"}, "notes_on_the_results": {"notes": ["A carrier is widely spread in the hybrid. In so small a cell its exchange with itself and the size correction then make its level too deep, so that isn't settled. In our tests such acceptors came out 0.15 to 0.35 eV deeper than measured.", "As the Fermi level rises through the gap, the defect's charge goes from +1 to 0, then −1. (+1/0) isn't settled, and came out 0.11 eV above the valence-band top and 1.96 eV below the conduction-band bottom. (0/−1) isn't settled, and came out 0.30 eV above the valence-band top and 1.77 eV below the conduction-band bottom.", "Counting from the valence-band top, the study from r²SCAN's energies, in the same gap, has (+1/0) at 0.12 eV; (0/−1) at 0.16 eV.", "At a charge of −1, it has 4 S at 2.34 Å, where Be had 4 S at 2.12 Å. At a charge of 0, with one unpaired electron and 49% of the atoms' spin on three S and two Ag, it has 4 S at 2.34 Å, where Be had 4 S at 2.12 Å. At a charge of +1, it has 4 S at 2.22 to 2.40 Å, where Be had 4 S at 2.12 Å, and lies 0.6 Å off the site, and 2 S atoms have moved 0.8 Å off their sites, and two S have formed a bond of 2.11 Å.", "At a charge of 0 a carrier has a wide orbital, which in so small a cell gains up to 0.13 eV too much by exchange with itself, so it may be bound that much less."], "on_the_method": {"known_error": "Only two deep acceptors' levels were checked, which were 0.06 and 0.13 eV deeper than measured."}}, "run_times": {"this_property": ["Our DFT code, r²SCAN single point (8 atoms, 4×4×4 k-mesh): 7 s on 4 vCPUs (AMD EPYC).", "Our DFT code, HSE06 single point with band energies (8 atoms, 5×5×5 k-mesh, bands at 3 k-points): 65 s on 16 vCPUs (AMD EPYC).", "Our DFT code, r²SCAN single point with band energies (8 atoms, 5×5×5 k-mesh, bands at 4 k-points): 8 s on 4 vCPUs (AMD EPYC).", "Our DFT code, r²SCAN DFPT Γ-point phonons, permittivity and Born charges with their ground state (8 atoms, 128 k-points, further k-points of its own for the field's response): 47 s on 16 vCPUs (AMD EPYC).", "pydefect, finite-size charge corrections, 15 runs: 2 to 3 s each on 4 vCPUs (AMD EPYC), summing to 35 s.", "Its runs, timed or not, include those on the perfect crystal, and the semilocal search for the defect's structures."]}}